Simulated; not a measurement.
{"formula": "C5H5ClN2", "space_group": "P2_1/c", "property": "refractive index and optical absorption", "method": {"name": "r²SCAN+rVV10 by independent particles, moved to HSE06's gap, without excitons, local fields, phonons or spin–orbit coupling", "program": "dft", "known_error": "In our tests on three crystals of molecules or rare-gas atoms the refractive index was 6 to 9% too high, partly because their relaxed cells are denser than the measured ones."}, "notes": ["Local fields, which are strong in a molecule or a molecular ion, would lower the index most along its bonds, and can halve the birefringence.", "The onsets rest on HSE06's gap, which is too narrow in such crystals, and leave out excitons, which lower a real edge and so take back much of that error, or reverse it. In our two tests, that gap lay 0.3 and 0.4 eV above the measured edge of absorption.", "Coordinates of k are in the reciprocal axes of the conventional cell.", "The remaining notes are on the crystal's structure and ground state.", "In a crystal of molecules, the gap in r²SCAN+rVV10 was typically 35 to 45% narrower than by G₀W₀ in our tests."], "structure": {"cell": {"a": 11.05, "b": 5.149, "c": 9.64, "beta": 89.87}, "sites": [["C", "4e", 0.1497, 0.2624, 0.2693], ["C", "4e", 0.1796, 0.5788, 0.9223], ["C", "4e", 0.2694, 0.2652, 0.2266], ["C", "4e", 0.3038, 0.5808, 0.886], ["C", "4e", 0.3485, 0.0895, 0.2888], ["H", "4e", 0.0466, 0.7098, 0.0523], ["H", "4e", 0.0846, 0.1012, 0.7266], ["H", "4e", 0.1854, 0.6257, 0.5637], ["H", "4e", 0.3015, 0.0971, 0.6502], ["H", "4e", 0.4439, 0.0867, 0.2628], ["N", "4e", 0.1056, 0.0971, 0.3637], ["N", "4e", 0.1314, 0.7469, 0.0141], ["Cl", "4e", 0.4001, 0.7066, 0.4711]], "relaxed_in": "r²SCAN+rVV10", "starting_structure": "a measured one from the Crystallography Open Database"}, "values": {"refractive_index_at_long_wavelengths": 1.81, "electronic_permittivity": 3.26, "refractive_index_at_589_nm": 1.86, "refractive_index_at_589_nm_by_polarisation": {"at 17° from c": 1.79, "along b": 1.86, "at 17° from a": 1.93}, "birefringence_at_long_wavelengths": 0.129, "birefringence_at_589_nm": 0.137, "abbe_number": 19, "onset_of_direct_absorption_at_1_per_μm_eV": 4.06, "onset_above_band_gap_eV": 0.18, "onset_of_direct_absorption_at_10_per_μm_eV": 4.13, "direct_absorption_at_589_nm_per_μm": 0, "efficiency_of_an_ideal_solar_cell_0.5_μm_thick_by_direct_absorption_percent": 0.0}, "ground_state": {"method": "r²SCAN+rVV10", "program": "dft", "energy_above_hull_meV_per_atom": 277, "magnetic_order": "none"}, "notes_on_the_results": {"notes": ["Every transition is moved up by 0.80 eV, which makes the least direct gap 4.06 eV, as in HSE06. The band gap in HSE06 is 3.88 eV, and without phonons nothing is absorbed between the two.", "The transition across r²SCAN+rVV10's least direct gap, at a point near k = (0.49, 0.39, 0.02), is weak: its Kane energy 2|p|²/m is 0.48 eV, as a mean over polarisations. The first transition at that point whose mean Kane energy is 1 eV or more lies 1.15 eV higher. But absorption is strong just above that gap, so the transition across the least direct gap doesn't describe the edge.", "Some polarisation reaches 1 per μm at 4.06 eV, and at 4.16 eV all of them do, a spread of 0.10 eV. The first polarisation lies along b and the last at 42° from a, 90° apart.", "Up to 11 eV, the mean ε₂, smoothed by 0.1 eV, has 5 peaks, of which the lowest in energy and the most prominent are 2.9 at 4.4 eV, 5.5 at 5.4 eV, 3.5 at 7.0 eV and 2.1 at 10.0 eV.", "The remaining notes are on the crystal's structure and ground state.", "Its volume ends 8% smaller than in the measured structure from which it began. The calculation leaves out thermal and zero-point expansion."]}, "run_times": {"this_property": ["HSE06 single point with band energies (52 atoms, 12 k-points, bands at 6 k-points): 32 s on 16 vCPUs (AMD EPYC).", "r²SCAN+rVV10 single point with independent-particle optics (52 atoms, 36 k-points, 18-point k-mesh for the optics, 214 bands, k·p interpolation between the k-points): 37 s on 16 vCPUs (AMD EPYC).", "r²SCAN+rVV10 single point with independent-particle optics (52 atoms, 36 k-points, 1 k-point for the optics, 74 empty bands): 22 s on 16 vCPUs (AMD EPYC).", "Together these used 24 vCPU-minutes."]}}